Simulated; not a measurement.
{"formula": "Zn2V3O8", "space_group": "P1", "property": "Bader charges", "method": {"name": "r²SCAN+U (U = 1 eV on V), with Bader's analysis of the density", "program": "our DFT code", "known_error": "In our tests on over 100 crystals, our DFT code's and VASP's mean charges of an element differed by 0.01 e in the median, and by about 0.3 e at most, in perchlorates, where our DFT code's match a calculation with all the electrons."}, "notes": ["Sites are numbered by element in the order of the structure's list, and are given only where an element's atoms differ by 0.05 e or more.", "A Bader charge is not an oxidation state: in a salt it's usually smaller, and in an alloy it also counts how the atoms share the space.", "Our own script averages the atoms' charges, and gives any maximum of the density on a bond between two like atoms of a non-metal or metalloid to those atoms.", "The remaining notes are on the crystal's structure and ground state.", "r²SCAN+U can choose the wrong magnetic order, or give one to a crystal that really has none.", "A U can give moments to a compound with one d electron that really has none, as it does the metal SrVO₃, and VO₂, whose ions really pair.", "With a U, an order of the d orbitals can distort a crystal far more than it really does."], "caution": "The crystal's structure or ground state is in some doubt; see the notes after the results.", "structure": {"cell": {"a": 4.987, "b": 5.876, "c": 5.894, "alpha": 60.18, "beta": 89.2, "gamma": 72.54}, "sites": [["Zn", "1a", 0, 0, 0], ["Zn", "1a", 0.2793, 0.2439, 0.3809], ["V", "1a", 0.1148, 0.644, 0.677], ["V", "1a", 0.6235, 0.6022, 0.9562], ["V", "1a", 0.6321, 0.6177, 0.4164], ["O", "1a", 0.392, 0.4197, 0.5555], ["O", "1a", 0.3928, 0.8435, 0.5782], ["O", "1a", 0.3993, 0.4041, 0.0271], ["O", "1a", 0.42, 0.8452, 0.0694], ["O", "1a", 0.8636, 0.4021, 0.2879], ["O", "1a", 0.8798, 0.8292, 0.3446], ["O", "1a", 0.8825, 0.4028, 0.7869], ["O", "1a", 0.8982, 0.8279, 0.8132]], "relaxed_in": "r²SCAN+U (U = 1 eV on V)", "starting_structure": "a calculated one from the Alexandria database"}, "values": {"mean_charges_e": {"Zn": 1.39, "V": 2.19, "O": -1.17}, "charges_of_unlike_sites_e": {"O1": -1.16, "O2": -1.25, "O3": -1.11, "O4": -1.15, "O5": -1.15, "O6": -1.16, "O7": -1.25, "O8": -1.12}, "mean_basin_volumes_Å3": {"Zn": 10.6, "V": 6.9, "O": 12.4}}, "ground_state": {"method": "r²SCAN+U", "program": "our DFT code", "energy_above_hull_meV_per_atom": 30, "magnetic_order": "ferrimagnetic"}, "notes_on_the_results": {"notes": ["The remaining notes are on the crystal's structure and ground state.", "The crystal's relaxation began in space group C2/m with 13 atoms in the primitive cell, and didn't keep that symmetry.", "Against the structure on which the magnetic orders were first compared, the lowest one's relaxation strains the crystal by up to 1.6% and shifts atoms by up to 0.14 Å."]}, "run_times": {"this_property": ["Our DFT code, r²SCAN+U single point with Bader charges (26 atoms, 192 k-points, spin-polarised): 2.8 min on 16 vCPUs (AMD EPYC)."]}}